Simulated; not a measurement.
{"formula": "Eu2SF2", "space_group": "P-3m1", "property": "refractive index and optical absorption", "method": {"name": "r²SCAN by independent particles, moved to HSE06's gap, without excitons, local fields, phonons or spin–orbit coupling", "program": "dft", "known_error": "We have no test on magnets, and in our tests on 54 other crystals with direct gaps over 1.2 eV, it missed the refractive index measured below the gap by 3% on average."}, "notes": ["The onsets share the error of HSE06's gap. In our tests on three rock-salt chalcogenides of divalent europium, HSE06's gap was 1 to 1.5 eV narrower than the measured one, and we have no test on its other compounds.", "The remaining notes are on the crystal's structure and ground state.", "r²SCAN can make the volume of a compound of divalent Eu 5% too small.", "r²SCAN puts europium's filled 4f states too high, so the real gap may be much wider than r²SCAN's.", "r²SCAN can choose the wrong magnetic order, or give one to a crystal that really has none."], "caution": "Some of these results are doubtful; see the notes after them.", "values": {"refractive_index_at_long_wavelengths": 2.14, "electronic_permittivity": 4.59, "refractive_index_at_589_nm": 2.5, "refractive_index_at_589_nm_by_polarisation": {"across c": 2.49, "along c": 2.52}, "birefringence_at_long_wavelengths": 0.002, "birefringence_at_589_nm": 0.032, "abbe_number": null, "onset_of_direct_absorption_at_1_per_μm_eV": 2.3, "onset_above_band_gap_eV": 0.12, "onset_of_direct_absorption_at_10_per_μm_eV": 2.41, "direct_absorption_at_589_nm_per_μm": 0, "efficiency_of_an_ideal_solar_cell_0.5_μm_thick_by_direct_absorption_percent": 15.3}, "structure": {"cell": {"a": 4.108, "c": 6.831}, "sites": [["Eu", "2d", "1/3", "2/3", 0.2542], ["S", "1a", 0, 0, 0], ["F", "2d", "1/3", "2/3", 0.6187]], "relaxed_in": "r²SCAN", "starting_structure": "a calculated one, made by putting other elements into a structure from the Materials Project or the Crystallography Open Database and relaxing it with the learned potential PET-OMat"}, "ground_state": {"method": "r²SCAN", "program": "dft", "energy_above_hull_meV_per_atom": 19, "magnetic_order": "ferromagnetic", "kind_of_order_is_decided_in_this_method": false}, "notes_on_the_results": {"notes": ["Every transition is moved up by 1.78 eV, which makes the least direct gap 2.30 eV, as in HSE06. The band gap in HSE06 is 2.18 eV, and without phonons nothing is absorbed between the two.", "The transition across r²SCAN's least direct gap, at M, is weak: its Kane energy 2|p|²/m is 0.07 eV, as a mean over polarisations (0.03 across c and 0.16 along c). No transition at that point up to 3.0 eV higher has a mean Kane energy of 1 eV.", "The polarisations' onsets lie close together: their spread, from where one reaches 1 per μm to where all do, is 0.02 eV.", "Up to 9 eV, the mean ε₂, smoothed by 0.1 eV, has 5 peaks, of which the lowest in energy and the most prominent are 5.8 at 2.8 eV, 2.5 at 3.9 eV, 3.3 at 7.3 eV and 2.9 at 8.3 eV.", "The mean index rises by 0.4376 from 656 to 486 nm, for an Abbe number of 3.4, which doesn't count, since the crystal absorbs at or near those wavelengths.", "Sunlight (AM1.5G) offers 10.9 mA/cm² above the band gap of 2.18 eV, of which a film 500 nm thick on a mirror, with no reflection at its front, absorbs 8.9 by direct transitions. With only the radiative loss of a perfect absorber with that gap, a film's efficiency would be 15.3%. That is as uncertain as the absorption near the edge.", "The shift exceeds the gap that it corrects, so the strength of the absorption near the edge is uncertain. Where that absorption is strong, the index is uncertain too, even at long wavelengths. In a magnet one shift for all transitions is crude, and those within an ion's own shell, which colour many such crystals, are missing. r²SCAN misplaces the f levels of Eu, so the transitions from or to them are unreliable.", "The remaining notes are on the crystal's structure and ground state.", "The magnetic order is undecided, since the lowest states are too close to rank with confidence.", "The gap depends on the order: in r²SCAN and on the same k-points, another state, with opposed spins and no net moment, has a gap that is 0.14 eV wider."]}, "run_times": {"this_property": ["HSE06 single point with band energies (5 atoms, 75 k-points, bands at 6 k-points, spin-polarised): 24 s on 16 vCPUs (Intel Xeon).", "r²SCAN single point with independent-particle optics (5 atoms, 450 k-points, 78 bands, k·p interpolation between the k-points, spin-polarised): 42 s on 4 vCPUs (AMD EPYC).", "r²SCAN single point with independent-particle optics (5 atoms, 450 k-points, 1 k-point for the optics, 32 empty bands, spin-polarised): 29 s on 4 vCPUs (AMD EPYC).", "Together these used 11 vCPU-minutes."]}}